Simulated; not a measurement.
{"formula": "Au2Be", "space_group": "I4/mmm", "property": "surface energy and work function", "of": {"face": "(1 0 1)", "termination": "half a plane of Be, with Au at 1.00 Å beneath it as cut"}, "method": {"name": "r²SCAN on a slab", "program": "dft", "known_error": "In our r²SCAN tests, work functions were 0.2 eV too low on average and up to 0.7 (37 faces of 16 crystals), and five elements' mean surface energies within 21% of measurement; compounds' are untested."}, "notes": ["The surface stress is rough: in our test on one face of a metal, it went from 0.8 to 1.9 N/m with the mesh and the thickness.", "The cut leaves half of one plane on each side, and a face that ends in a whole plane can have very different values.", "The cut breaks 25.9 Au–Au (2.90 to 3.02 Å) and 25.9 Au–Be (2.51 Å) bonds per nm², for the two new faces together.", "The slab is bare and stoichiometric. A learned potential (PET-OMat) chose its cut and starting positions, from which r²SCAN relaxed it. A reconstruction may have been missed, and no other thickness was tried.", "The values leave out spin–orbit coupling."], "caution": "Some of these results are doubtful; see the notes after them.", "structure": {"cell": {"a": 2.899, "c": 10.239}, "sites": [["Au", "4e", 0, 0, 0.3582], ["Be", "2a", 0, 0, 0]], "relaxed_in": "r²SCAN", "starting_structure": "a calculated one from the Materials Project", "slab": {"atoms": 36, "thickness_A": 16.7, "surface_cell": {"a": 2.9, "b": 10.64, "gamma": 90.0}}}, "values": {"surface_energy_J_per_m2": 1.1, "work_function_eV": 4.6, "tensile_surface_stress_averaged_over_directions_N_per_m": 1.8, "outer_atoms_move_out_from_slab_middle_A": {"Be": -0.43}}, "ground_state": {"method": "r²SCAN", "program": "dft", "energy_above_hull_meV_per_atom": 0, "magnetic_order": "none"}, "notes_on_the_results": {"notes": ["Another cut of this face, which the learned potential puts about as low or lower, wasn't calculated to the end or failed a check.", "The remaining notes are on the crystal's structure and ground state.", "Learned potentials relaxed some other structures of this formula and put them higher, and DFT didn't calculate them, so one may still be lower."]}, "run_times": {"this_property": ["The learned potential PET-OMat, first guess at the structure, which DFT may not use (3 atoms): 7 s on 4 vCPUs (AMD EPYC).", "The learned potential PET-OMat, screening and relaxations of candidate slabs, 3 runs (at most 112 atoms): from 23 s (1 face) to 1.8 min (13 faces) on 16 vCPUs, summing to 2.6 min.", "r²SCAN relaxation in a fixed cell (9 atoms, 169 k-points, cell with vacuum, 3 steps): 15 s on 4 vCPUs (AMD EPYC).", "r²SCAN relaxation in a fixed cell, 3 runs (cell with vacuum): from 38 s (18 atoms, 91 k-points, 6 steps) to 72 s (36 atoms, 52 k-points, 5 steps) on 16 vCPUs (AMD EPYC), summing to 2.5 min.", "r²SCAN single point, 5 runs: from 17 s (9 atoms, 361 k-points, cell with vacuum) to 48 s (3 atoms, 4,560 k-points) on 4 vCPUs (AMD EPYC), summing to 3.0 min.", "r²SCAN single point, 3 runs (cell with vacuum): from 38 s (18 atoms, 190 k-points) to 71 s (36 atoms, 114 k-points) on 16 vCPUs (AMD EPYC), summing to 2.5 min.", "Together these used 2.3 vCPU-hours.", "These runs were for 4 cuts of its faces together."]}}